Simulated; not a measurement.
{"formula": "Ag3PSe4", "space_group": "Pmn2_1", "property": "point defect", "of": {"defect": "Se vacancy", "site": ["Se", "2a", 0, 0.0645, 0.5694]}, "method": {"name": "DD-RSH-CAM supercell at one k-point, with the atoms held where r²SCAN left them after a search in PBEsol, and corrected for its size", "program": "VASP 6.6.1, with our DFT code for the band gap and the permittivities, and pydefect 0.10.1 for the correction", "known_error": "Seven anion vacancies' levels were 0.2 eV from measured ones on average."}, "notes": ["Only the nearest neighbours are listed, so longer bonds may be left out.", "The remaining notes are on the crystal's structure and ground state.", "r²SCAN puts Cu's and Ag's filled d levels too high, so such a compound's gap is typically 0.6 to 1.1 eV too narrow, and can close."], "caution": "Some of these results are doubtful; see the notes after them.", "values": {"host_band_gap_eV": 1.68, "stable_charges": [0], "further_charges_may_be_stable": true, "transition_levels": []}, "structure": {"cell": {"a": 7.959, "b": 7.343, "c": 6.674}, "sites": [["Ag", "2a", 0, 0.1622, 0], ["Ag", "4b", 0.2045, 0.2793, 0.3778], ["P", "2a", 0, 0.7984, 0.4077], ["Se", "2a", 0, 0.0645, 0.5694], ["Se", "2a", 0, 0.8105, 0.0744], ["Se", "4b", 0.2252, 0.6372, 0.5032]], "relaxed_in": "r²SCAN", "starting_structure": "a calculated one from the Materials Project"}, "ground_state": {"method": "r²SCAN", "program": "our DFT code", "energy_above_hull_meV_per_atom": 2, "magnetic_order": "none"}, "notes_on_the_results": {"notes": ["Charges from +2 to 0 were calculated, in a supercell of 48 atoms whose images lie 9.9 Å apart. There, at one mean-value k-point, away from Γ, VASP relaxed seven defect structures with PBEsol, and then, with r²SCAN, the best at each charge that the defect held. A relaxation stops, often at its first step in the second functional, once it is predicted to gain under 4 meV more in the first or 8 meV in the second, and that gain is counted. One that runs out of steps may have up to 50 meV left. The size correction (after Kumagai and Oba) uses a static permittivity of 10.7 to 11.8 by axis. Of three sites it is on the one that is lowest at a charge of +2, by 0.03 and 0.19 eV in PBEsol. Its other charges were started only there, and on another site its levels may differ.", "VASP then ran DD-RSH-CAM on one of the defect's structures and on the perfect cell, with the atoms held. Those are the states that were stable in r²SCAN or might become so, and the hybrid hasn't tested any other charge. The valence-band top is the perfect cell's highest level, moved by r²SCAN's step from its k-point to the true top, and the gap of 1.7 eV is DD-RSH-CAM's by our DFT code. DD-RSH-CAM's share of exact exchange falls from 100% at short range to 12% at long range, which is the inverse of the crystal's electronic permittivity, and is half way between at 0.4 Å.", "The defect is neutral at every Fermi level, with no level found in the gap. No positive state was found to be stable in the gap. No negative state was found to be stable in the gap.", "Counting from the valence-band top, the study from r²SCAN's energies, in HSE06's gap of 1.4 eV, has no level in the gap.", "At a charge of 0, one Ag atom nearby moves 1.4 Å away from the site, and then has 3 Se at 2.54 to 2.58 Å, while one other Ag atom moves 1.2 Å away from the site.", "No run was made at a negative charge, since the search stops where PBEsol shows no level of the defect's own for more electrons, so such a state isn't ruled out.", "The remaining notes are on the crystal's structure and ground state.", "The crystal's relaxation moved far from the starting structure."]}, "run_times": {"this_property": ["Our DFT code, r²SCAN DFPT permittivity and Born charges with their ground state (16 atoms, 72 k-points, 252-point k-mesh for the density and further k-points of its own for the field's response): 3.0 min on 16 vCPUs (AMD EPYC).", "Our DFT code, RPA@r²SCAN dielectric matrix at one q-point with its ground state (16 atoms, 2 k-points, 1,627 empty bands, 150 eV screening cutoff): 58 s on 16 vCPUs (AMD EPYC).", "Our DFT code, DD-RSH-CAM single point (16 atoms, 54 k-points): 4.3 min on 16 vCPUs (AMD EPYC).", "Our DFT code, DD-RSH-CAM's screened stand-in single point with band energies (16 atoms, 54 k-points, bands at 1 k-point): 5.4 min on 16 vCPUs (AMD EPYC).", "Our DFT code, r²SCAN single point (16 atoms, 36 k-points): 24 s on 4 vCPUs (AMD EPYC).", "Our DFT code, HSE06 single point with band energies (16 atoms, 54 k-points, bands at 1 k-point): 6.0 min on 16 vCPUs (Intel Xeon).", "Our DFT code, r²SCAN single point with band energies (16 atoms, 54 k-points, bands at 4 k-points): 28 s on 4 vCPUs (AMD EPYC).", "Our DFT code, r²SCAN DFPT Γ-point phonons, permittivity and Born charges with their ground state (16 atoms, 72 k-points, 252-point k-mesh for the density and further k-points of its own for the field's response): 6.7 min on 16 vCPUs (Intel Xeon).", "pydefect, finite-size charge corrections, 5 runs: 2 s each on 4 vCPUs, summing to 10 s.", "Its runs, timed or not, include those on the perfect crystal, and the semilocal search for the defect's structures."]}}